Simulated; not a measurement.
{"formula": "Ba2RuOF6", "space_group": "Cc", "property": "electric field gradients and quadrupole couplings", "method": {"name": "r²SCAN", "program": "dft", "known_error": "In our tests on 74 crystals, 83 quadrupole couplings of various elements lay typically 10% from the measured ones, and within 25% four times in five, though small ones can be far off."}, "notes": ["The gradients are for atoms at rest. Vzz is the tensor's principal value of largest size. A coupling is the size of eQVzz/h, for the isotope's tabulated quadrupole moment Q (Stone, IAEA, INDC(NDS)-0833, 2021). A site's number counts its element's sites in the structure's order."], "caution": "The crystal's structure or ground state is in some doubt; see the notes after the results.", "structure": {"cell": {"a": 11.495, "b": 9.312, "c": 7.135, "beta": 125.66}, "sites": [["Ba", "4a", 0, 0.1204, 0], ["Ba", "4a", 0.2012, 0.3312, 0.6565], ["Ru", "4a", 0.3725, 0.0027, 0.5367], ["O", "4a", 0.3669, 0.0388, 0.7821], ["F", "4a", -0.0027, 0.1537, 0.3674], ["F", "4a", 0.0634, 0.4072, 0.1817], ["F", "4a", 0.1783, 0.09, 0.8711], ["F", "4a", 0.2769, 0.1924, 0.3923], ["F", "4a", 0.3175, 0.4612, 0.0513], ["F", "4a", 0.4708, 0.1799, 0.1883]], "relaxed_in": "r²SCAN", "starting_structure": "a guess, made by putting other elements into another crystal's structure, and relaxing or resizing it with learned potentials"}, "values": {"sites": {"Ba1": {"Vzz_1e21_V_per_m2": -10.2, "asymmetry": 0.63, "isotope": "137Ba", "quadrupole_coupling_size_MHz": 58.1, "highest_NQR_line_MHz": 30.9}, "Ba2": {"Vzz_1e21_V_per_m2": 14.0, "asymmetry": 0.57, "isotope": "137Ba", "quadrupole_coupling_size_MHz": 79.7, "highest_NQR_line_MHz": 41.9}, "Ru": {"Vzz_1e21_V_per_m2": -3.05, "asymmetry": 0.71, "isotope": "101Ru", "quadrupole_coupling_size_MHz": 34.0, "highest_NQR_line_MHz": 9.42}, "O": {"Vzz_1e21_V_per_m2": -4.19, "asymmetry": 0.13, "Vzz_axis": "at 80° to its shortest bond (to Ru)", "isotope": "17O", "quadrupole_coupling_size_MHz": 2.59, "highest_NQR_line_MHz": 0.776}, "F1": {"Vzz_1e21_V_per_m2": -1.22, "asymmetry": 0.39}, "F2": {"Vzz_1e21_V_per_m2": 13.2, "asymmetry": 0.13}, "F3": {"Vzz_1e21_V_per_m2": 12.2, "asymmetry": 0.05}, "F4": {"Vzz_1e21_V_per_m2": 11.7, "asymmetry": 0.05}, "F5": {"Vzz_1e21_V_per_m2": 1.85, "asymmetry": 0.24}, "F6": {"Vzz_1e21_V_per_m2": 14.3, "asymmetry": 0.14}}}, "ground_state": {"method": "r²SCAN", "program": "dft", "energy_above_hull_meV_per_atom": 6, "magnetic_order": "none"}, "notes_on_the_results": {"notes": ["Among the atoms of O, Vzz lies along 2 different directions.", "By Löwdin's projections, O's p orbital along the axis of Vzz holds 1.65 electrons, and the two across it 1.54 each on average. These counts move charge from anions to cations, so they compare only between sites with like neighbours, and to about 0.03 electron. In our tests an imbalance of under 0.2 electron followed the gradient poorly.", "The remaining notes are on the crystal's structure and ground state.", "In r²SCAN, a gap as narrow as this crystal's is often half the real one, or less."]}, "run_times": {"this_property": ["r²SCAN single point with electric field gradients (20 atoms, 120 k-points): 11 s on 16 vCPUs (AMD EPYC).", "r²SCAN single point (20 atoms, 120 k-points): 18 s on 16 vCPUs (AMD EPYC).", "Together these used 7.7 vCPU-minutes."]}}